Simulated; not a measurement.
{"formula": "Rb2CN2", "space_group": "C2/m", "property": "lattice thermal conductivity", "of": {"temperature_K": 300}, "method": {"name": "the phonons' Boltzmann equation with three-phonon, four-phonon and isotope scattering, and wave-like tunnelling between branches, on forces from r²SCAN", "program": "The DFT code, phono3py 4.13 and FourPhonon 1.3, with our own scripts for the force constants", "known_error": "In our tests near 300 K, some in PBEsol, crystals that were too anharmonic for this method or had imaginary modes came out at 0.3 to 4 times the measured value."}, "notes": ["The crystal is taken as perfectly ordered, and any mixing of its elements on one kind of site, as in a solid solution, would usually lower the conductivity, and greatly if their masses differ widely.", "Wavevectors q are in the reciprocal axes of the conventional cell.", "The remaining notes are on the crystal's structure and ground state.", "The gap in r²SCAN is typically 20 to 30% too narrow, by our tests."], "caution": "Some of these results are doubtful; see the notes after them.", "structure": {"cell": {"a": 6.083, "b": 5.989, "c": 5.979, "beta": 108.53}, "sites": [["Rb", "4i", 0.3234, 0, 0.7126], ["C", "2a", 0, 0, 0], ["N", "4i", 0.1545, 0, 0.1935]], "relaxed_in": "r²SCAN", "starting_structure": "a calculated one from the Materials Project"}, "values": {"conductivity_W_per_m_K": null}, "ground_state": {"method": "r²SCAN", "program": "dft", "energy_above_hull_meV_per_atom": 0, "magnetic_order": "none"}, "notes_on_the_results": {"notes": ["The conductivity isn't settled, since the calculation gives its phonons a mean width of 15.2% of their frequencies, counting none as over 100%, which is too wide for the method, whose limit is 8%. That width may be the method's error, since the crystal has stiff bonds, with phonons up to 2067 cm⁻¹, and where such bonds swing, as in a molecular ion, this method can overstate four-phonon scattering. Without four-phonon scattering, whose calculated rates are unsure once they are so high, the mean width would be 4.5%. The fitted force constants give no imaginary phonon.", "The solution itself came to 1.47 W/(m K), as a mean over directions. That and the figures below may be far off, and count as no values. In our tests, crystals that were too anharmonic mostly came out at 0.4 to 0.9 times their measured conductivities, but CuI at 4 times. The force constants were fitted to the forces in 218 randomly displaced supercells, with Born charges found by perturbation theory with r²SCAN.", "By direction, the solution came to 1.33 W/(m K) along a, 1.13 along b and 1.71 along c, and its principal values are 1.13, 1.21 and 2.08. The lowest lies along b.", "The heat capacity is 1.56 MJ/(m³ K). In displacements as large as classical thermal motion's, the cubic forces are 20% of the harmonic ones. The strongest bonds set that figure, which says little of a loosely held atom. Over all the modes, most of which carry little heat, the phonons' widths are on average 15.2% of their frequencies, and would be 4.5% without four-phonon scattering. Four-phonon collisions make 35% of the scattering of those that carry the heat.", "Half of the heat is carried by phonons below 41 cm⁻¹, and nine tenths below 87, in a spectrum that reaches 2067 and whose widest gap runs from 1266 to 1976. Half is carried by free paths of over 7.8 nm, in modes that hold 2.2% of the heat capacity. Half is carried by phonons that are faster than 2.0 km/s, and half by those that live longer than 3.4 ps. These medians follow whichever modes still carry the heat, so more scattering can raise them.", "By frequency, in steps of 20 cm⁻¹ from zero, the shares of the heat are 18, 30, 27, 13, 8 and 2%, with 3% above 120. By branch, counted from the lowest at each wavevector, the first 6 carry 30, 34, 19, 7, 4 and 4%, and the other 9 together 3%.", "These are the 8 modes with the largest shares of the heat on this mesh of 2,662 wavevectors, each with its number of equivalent wavevectors, its frequency, speed and lifetime, and their joint share: branch 2 at q = (0, 1/11, 0), ×2, 8 cm⁻¹, 1.6 km/s, 220 ps, 2.7%; branch 3 at q = (1/11, 1/11, −1/11), ×4, 28 cm⁻¹, 3.5 km/s, 14 ps, 1.4%; branch 1 at q = (1/11, 1/11, 0), ×4, 14 cm⁻¹, 2.9 km/s, 20 ps, 1.4%; branch 2 at q = (0, 0, 1/11), ×2, 10 cm⁻¹, 2.2 km/s, 60 ps, 1.3%; branch 3 at q = (1/11, 1/11, 0), ×4, 24 cm⁻¹, 3.3 km/s, 13 ps, 1.1%; branch 3 at q = (0, 1/11, 1/11), ×4, 25 cm⁻¹, 3.6 km/s, 9.3 ps, 1.0%; branch 1 at q = (1/11, 0, 0), ×2, 8 cm⁻¹, 1.7 km/s, 78 ps, 1.0%; branch 3 at q = (1/11, 0, 0), ×2, 20 cm⁻¹, 3.8 km/s, 14 ps, 1.0%. The modes nearest Γ also stand for the longer waves that the mesh misses, so their shares, and those of the lowest frequencies, depend on the mesh. The four-phonon rates are sampled at random, so the lifetime and share of a mode that is scattered mostly that way can be far off.", "It would be the same with one isotope of each element, and 1% lower by relaxation times, which treat every collision as resisting the flow. Tunnelling between modes gives 20% of it, or 0.30 W/(m K), which is left out of the shares of the heat above. Our own correction for the longest sound waves, which phono3py's mesh samples poorly, gives 7% of the conductivity. In grains of 100 nm, whose walls scatter every phonon, it is 1.29 W/(m K), or 88% as much. That includes 0.30 W/(m K) of tunnelling, which was calculated again with the walls' scattering added to the modes' widths. Of the heat in those grains, tunnelling aside, half is carried below 46 cm⁻¹ and nine tenths below 90, and the lowest three branches carry 80%. With tunnelling, the conductivity within such a grain is 1.16 W/(m K) along a, 0.94 along b and 1.52 along c. Tunnelling isn't calculated again for the mean value with one isotope of each element, but is held at 0.30 W/(m K). No value is given without four-phonon scattering, since it came out over three times as high or unphysical, as can happen where a mode has almost no three-phonon decay on the mesh.", "By the fitted force constants, the lowest optical mode at Γ is 54 cm⁻¹, moving the atoms mostly along b, with 91% of its kinetic energy on Rb; and the lowest mode of the waves that double the cell, at q = (0, 0, 1/2), is 25 cm⁻¹, moving the atoms mostly along b, with 91% of its kinetic energy on Rb. Under 40 cm⁻¹ the fit can be off by tens of cm⁻¹, and can hide a weak instability. A mode can be low because its atoms are heavy, so these shares needn't show which atom is held most loosely.", "At 300 K its phonons are strongly damped. Heat then also shifts their frequencies, which is left out, and can change the value by a third or more. The widths and the four-phonon share may be too high, and the conductivity too low, since the crystal has stiff bonds, with phonons up to 2067 cm⁻¹, and where such bonds swing, as in a molecular ion, this method can overstate four-phonon scattering.", "A separate calculation of its harmonic spectrum, by frozen waves, found no imaginary mode at its own wavevectors.", "The remaining notes are on the crystal's structure and ground state.", "Only estimates put some other structures of this formula higher, so one may still be lower. They rest partly on a stored DFT result in the DFT code's r²SCAN, and partly on a structure that a learned potential relaxed, and DFT didn't."]}, "run_times": {"this_property": ["Drawing of randomly displaced supercells: 1 s on 4 vCPUs (AMD EPYC).", "r²SCAN single point, 222 runs: from 6 s (20 atoms, 2×2×2 k-mesh) to 24 s (30 atoms, 12 k-points) on 4 vCPUs (Intel Xeon), summing to 48 min.", "r²SCAN DFPT permittivity and Born charges with their ground state (5 atoms, 96 k-points, further k-points of its own for the field's response): 8 s on 4 vCPUs (AMD EPYC).", "phono3py and FourPhonon, phonon Boltzmann transport with three-phonon scattering and randomly sampled four-phonon processes, after a fit of force constants to given forces (5 atoms, 2,662 three-phonon q-points): 6.0 min on 16 vCPUs (AMD EPYC).", "Together these used 4.8 vCPU-hours."]}}